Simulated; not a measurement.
{"formula": "ZnNbF6", "space_group": "C2/m", "property": "band gap", "method": {"name": "HSE06, without phonons or spin–orbit coupling", "program": "dft", "known_error": "In our one test on a magnet of a 4d or 5d metal HSE06's gap was about 2 eV wider than the measured one, and in 44 magnetic insulators of 3d metals it missed by 0.7 eV on average."}, "notes": ["The least direct gap is taken within one spin.", "An atomic sphere holds only a third to three quarters of a 4d or 5d ion's spin.", "Coordinates of k are in the reciprocal axes of the conventional cell.", "The remaining notes are on the crystal's structure and ground state.", "r²SCAN can choose the wrong magnetic order, or give one to a crystal that really has none."], "caution": "The crystal's structure or ground state is in some doubt; see the notes after the results.", "values": {"band_gap_eV": 2.32, "gap_type": "indirect", "valence_top_at": "Γ", "conduction_bottom_at": "zone-boundary point k = (1, 0, −0.5)", "least_direct_gap_eV": 2.36, "least_direct_gap_at": "Γ", "sizes_of_the_largest_moments_within_atomic_spheres_μB": {"Nb": 0.5}}, "structure": {"cell": {"a": 9.069, "b": 5.757, "c": 5.302, "beta": 123.26}, "sites": [["Zn", "2a", 0, 0, 0], ["Nb", "2d", 0, 0.5, 0.5], ["F", "4i", 0.2528, 0, 0.1318], ["F", "8j", 0.0538, 0.2495, 0.3091]], "relaxed_in": "r²SCAN", "starting_structure": "a calculated one from the Open Quantum Materials Database"}, "ground_state": {"method": "r²SCAN", "program": "dft", "energy_above_hull_meV_per_atom": 24, "band_gap_eV": 0.76, "magnetic_order": "ferromagnetic", "kind_of_order_is_decided_in_this_method": false}, "notes_on_the_results": {"notes": ["Both edges belong to the majority spin.", "The remaining notes are on the crystal's structure and ground state.", "The crystal's relaxation began in space group Fm-3m with 8 atoms in the primitive cell, and didn't keep that symmetry.", "The magnetic order is undecided, since the lowest states are too close to rank with confidence.", "The gap depends on the order: in r²SCAN and on the same k-points, another state, with opposed spins and no net moment, has a gap that is 0.08 eV wider."]}, "run_times": {"this_property": ["HSE06 single point with band energies (8 atoms, 60 k-points, bands at 6 k-points, spin-polarised): 26 s on 16 vCPUs (AMD EPYC)."]}}